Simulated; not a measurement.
{"formula": "Sc4MgCu2Ag", "space_group": "R-3m", "property": "optical response and colour of a metal", "method": {"name": "r²SCAN", "program": "dft", "known_error": "In our tests on 21 metals, its reflectance near 633 nm missed the measured one by 4 percentage points in the median, but by 19 to 28 in copper, TiN and AuAl₂, and in an earlier test by 38 in VN."}, "notes": ["The spectrum is that of independent particles, without local fields or spin–orbit coupling. The free electrons' damping isn't calculated, but taken as 0.1 eV. The transitions between bands are smeared by 0.1 eV, and their lifetimes, which would smooth peaks and dips, are left out.", "A reflectance is a flat surface's at normal incidence, and the colour is that of its mirror reflection in daylight. They and ε are means over polarisations. The film is free-standing and has that mean ε, and the sunlight is AM1.5G. The sphere is far smaller than the wavelength, and a value for a range is a mean over photon energy.", "r²SCAN puts the filled d bands of Cu too high, so any transitions from them begin too low, in a true metal by some tenths of an eV.", "The lowest plasmon is taken as the first energy at which ε₁ rises through zero with an ε₂ under 2, or under 5 if that zero is sharp. The strongest peak of energy loss can lie far higher. Over 8 eV ε₁ often grazes zero, so the plasmon can be many eV wide, and another zero could have counted. Its energy hasn't been tested against measurement."], "values": {"unscreened_plasma_energy_of_free_electrons_eV": 3.83, "least_unscreened_plasma_energy_over_polarisations_eV": 3.5, "polarisation_of_plasmon_and_onset": "across c", "lowest_plasmon_eV": 12.47, "interband_onset_eV": null, "reflectance_percent": {"450 nm": 43, "550 nm": 44, "633 nm": 46, "650 nm": 47}, "permittivity_at_633_nm": {"ε1": -1.0, "ε2": 11}, "interband_ε2": {"0.5 eV": 74, "0.75 eV": 29, "1 eV": 19, "1.25 eV": 13, "1.5 eV": 11, "2 eV": 11, "3 eV": 9.0, "5 eV": 8.0}, "plasmonic_quality_−ε1/ε2_at_633_nm": 0.09, "colour_CIELAB": {"L*": 72, "a*": 2, "b*": 2, "C*": 3}, "sunlight_absorbed_by_an_opaque_piece_percent": 44, "daylight_through_a_10_nm_film_percent": 39, "width_of_hyperbolic_range_eV": 0.0, "absorption_of_a_small_sphere_in_water_um2_per_um3": {"400 to 700 nm": 23, "700 to 1350 nm": 9.5}, "mean_interband_ε2_from_800_to_2500_nm": 24}, "structure": {"cell": {"a": 4.755, "c": 23.438}, "sites": [["Sc", "6c", 0, 0, 0.1278], ["Sc", "6c", 0, 0, 0.3791], ["Mg", "3a", 0, 0, 0], ["Cu", "6c", 0, 0, 0.2584], ["Ag", "3b", 0, 0, 0.5]], "relaxed_in": "r²SCAN", "starting_structure": "a calculated one from the Alexandria database"}, "ground_state": {"method": "r²SCAN", "program": "dft", "energy_above_hull_meV_per_atom": 59, "magnetic_order": "none"}, "notes_on_the_results": {"notes": ["The free electrons' plasma energy is 3.83 eV (4.0 across c and 3.5 along c). The plasmon is given for light polarised across c, where the crystal conducts best. That polarisation's ε₁ first rises through zero at 2.35 eV, but with an ε₂ of 9.7 that is too damped to count as a plasmon. The lowest zero that is sharp, or has little loss, is the plasmon at 12.47 eV.", "Up to 8 eV, the mean ε₂ of the transitions between bands has local peaks of 8.3 at 5.1 eV and 9.9 at 6.4 eV. For light polarised across c, the ε₂ of the transitions between bands is already over 1 at 0.3 eV, the lowest energy that is looked at, so no onset is given. A clear window, in which it stays under 1 just above the plasmon, is looked for only where the plasmon lies under 5 eV.", "Between 0.5 and 5 eV, a small sphere of it in water absorbs with its most prominent peak at 4.04 eV, where its cross-section for each volume is 57 μm² per μm³ and ε is −0.42 + 5.8i for the polarisation that absorbs most. The sphere's plasmon needs ε₁ near −3.5 and a small ε₂.", "From 2.87 eV to 3.48 eV, ε₁ is negative for one polarisation and positive for another, and that is the widest of several such stretches. But to count as hyperbolic it has to be larger in size than ε₂ in both, and no such range is 0.05 eV wide. Within that stretch it comes nearest at 3.04 eV, where ε is 0.58 + 9.0i across c and −0.72 + 9.2i along c."]}, "run_times": {"this_property": ["r²SCAN single point with independent-particle optics (8 atoms, 500 k-points, 122 bands, k·p interpolation between the k-points): 68 s on 4 vCPUs (Intel Xeon)."]}}